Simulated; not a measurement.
{"formula": "Ca2PdPt3Ge4", "space_group": "P-4m2", "property": "electric field gradients and quadrupole couplings", "method": {"name": "r²SCAN", "program": "our DFT code", "known_error": "These runs use's own PAW data, which differ from the ground state's."}, "notes": ["The gradients are for atoms at rest. Vzz is the tensor's principal value of largest size. A coupling is the size of eQVzz/h, for the isotope's tabulated quadrupole moment Q (Stone, IAEA, INDC(NDS)-0833, 2021). A site's number counts its element's sites in the structure's order.", "Spin–orbit coupling is left out, which can move the gradients at and beside Pt. In our tests it moved some heavy elements' by next to nothing, and Bi's in Bi₂Se₃ by over half."], "caution": "Some of these results are doubtful; see the notes after them.", "values": {"sites": {"Ca": {"Vzz_1e21_V_per_m2": 0.82, "asymmetry": 0.36, "isotope": "43Ca", "quadrupole_coupling_size_MHz": 0.805, "highest_NQR_line_MHz": 0.17}, "Pd": {"Vzz_1e21_V_per_m2": 5.78, "asymmetry": 0.0, "isotope": "105Pd", "quadrupole_coupling_size_MHz": 92.2, "highest_NQR_line_MHz": 27.7}, "Pt1": {"Vzz_1e21_V_per_m2": 4.85, "asymmetry": 0.0, "Vzz_axis": "along c"}, "Pt2": {"Vzz_1e21_V_per_m2": -4.0, "asymmetry": 0.14, "Vzz_axis": "along c (towards a neighbouring Ge)"}, "Ge1": {"Vzz_1e21_V_per_m2": -7.22, "asymmetry": 0.0, "isotope": "73Ge", "quadrupole_coupling_size_MHz": 34.2, "highest_NQR_line_MHz": 5.7}, "Ge2": {"Vzz_1e21_V_per_m2": -7.24, "asymmetry": 0.0, "isotope": "73Ge", "quadrupole_coupling_size_MHz": 34.3, "highest_NQR_line_MHz": 5.72}, "Ge3": {"Vzz_1e21_V_per_m2": 2.53, "asymmetry": 0.92, "isotope": "73Ge", "quadrupole_coupling_size_MHz": 12.0, "highest_NQR_line_MHz": 1.85}}}, "structure": {"cell": {"a": 4.313, "c": 10.093}, "sites": [["Ca", "2g", 0, 0.5, 0.2527], ["Pd", "1a", 0, 0, 0], ["Pt", "1b", 0.5, 0.5, 0], ["Pt", "2g", 0, 0.5, 0.6271], ["Ge", "1c", 0.5, 0.5, 0.5], ["Ge", "1d", 0, 0, 0.5], ["Ge", "2g", 0, 0.5, 0.8712]], "relaxed_in": "r²SCAN", "starting_structure": "a calculated one from the Alexandria database"}, "ground_state": {"method": "r²SCAN", "program": "our DFT code", "energy_above_hull_meV_per_atom": 0, "magnetic_order": "none"}, "notes_on_the_results": {"notes": ["At Pt1, a coarser mesh of k-points changes the gradient by 8%.", "At Pt2, a coarser mesh of k-points changes the gradient by 12%.", "By Löwdin's projections in our DFT code, Pt1's d orbitals hold 9.01 electrons, and dxy + dx²−y² − (dxz + dyz)/2 − dz² is −0.09, with z along the axis of Vzz; Pt2's d orbitals hold 8.98 electrons, and dxy + dx²−y² − (dxz + dyz)/2 − dz² is −0.07, with z along the axis of Vzz. These counts move charge from anions to cations, so they compare only between sites with like neighbours, and to about 0.03 electron. A positive imbalance makes Vzz more positive, but uneven p orbitals, which aren't counted, often outweigh it.", "The gradient at Pd, Pt1 and Pt2 is what is left of large parts that cancel. In our repeats of gradients over 0.3 × 10²¹ V/m² that passed our other checks, our DFT code's and VASP's sizes differed by over a quarter at 3 of 36 sites of Pd.", "At Ca, Pd, Ge1, Ge2 and Ge3, a coarser mesh of k-points may change the gradient by up to a quarter, or by 0.04 × 10²¹ V/m² where it is small.", "We haven't compared a gradient at Pt1 and Pt2 with measurement, so the known error doesn't cover it.", "Where the asymmetry is near 1, Vzz's sign and axis say little."]}, "run_times": {"this_property": ["Our DFT code, r²SCAN single point with electric field gradients (10 atoms, 2,250 k-points): 2.5 min on 4 vCPUs (Intel Xeon).", "Our DFT code, r²SCAN single point with electric field gradients on a coarser k-mesh as a check (10 atoms, 968 k-points): 95 s on 4 vCPUs (Intel Xeon).", "Our DFT code, r²SCAN single point (10 atoms, 486 k-points): 61 s on 4 vCPUs (AMD EPYC).", "Together these used 20 vCPU-minutes."]}}